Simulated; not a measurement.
{"formula": "CaAl4", "space_group": "I4/mmm", "property": "electron–phonon coupling and superconductivity", "method": {"name": "Harmonic phonons and their coupling to the electrons by linear response in r²SCAN, without spin–orbit coupling, and then the isotropic Eliashberg equations, with an assumed μ* of 0.13, the conventional value (arXiv:cond-mat/9604124), which we take at the phonons' root mean square energy", "program": "dft", "known_error": "In our tests on 39 superconductors it gave 0.3 to 5.5 times the measured transition temperature, and typically 1.3 times, on 20 its λ was typically 1.5 times the value inferred from experiment, and a few metals that hardly superconduct, or don't, got transitions of up to 12 K."}, "notes": ["The mesh of phonons stands for a supercell 12 Å wide. The electrons' smearing of 0.4 eV, with which the phonons were calculated, can hide a weak charge-density wave. For the sums over the Fermi surface, the phonons and their coupling were interpolated onto a much denser mesh.", "Our own script gets the gap at 0 K, which is Δ and not 2Δ, from the isotropic transition by Mitrović's fit, the coherence length from that gap, and the penetration depth from λ and the plasma energy, as means over directions for a crystal without defects."], "caution": "Some of these results are doubtful; see the notes after them.", "values": {"electron_phonon_coupling_lambda": 0.42, "lambda_by_the_element_that_moves": {"Ca": 0.1, "Al": 0.32}, "three_lowest_branches_share_of_lambda_percent": 49, "most_strongly_coupled_share_of_the_zone_that_gives_half_of_lambda_percent": 25, "superconducting_temperature_K": 0.34, "superconducting_temperature_at_other_mu_star_K": {"0.10": 0.76, "0.16": 0.13}, "superconducting_temperature_anisotropic_K": 0.45, "superconducting_temperature_by_mcmillans_formula_K": 0.43, "superconducting_temperature_by_allen_and_dynes_formula_K": 0.44, "superconducting_gap_meV": 0.052, "london_penetration_depth_nm": 50, "coherence_length_nm": 2300, "sommerfeld_coefficient_with_phonon_enhancement_mJ_per_K2_per_mol_of_formula_units": 4.6, "states_of_both_spins_at_fermi_level_per_eV_per_atom": 0.27, "plasma_energy_eV": 4.7, "root_mean_square_fermi_speed_1e6_m_per_s": 0.8, "coupling_weighted_logarithmic_mean_phonon_energy_meV": 15, "coupling_weighted_root_mean_square_phonon_energy_meV": 22, "lambda_times_mean_square_phonon_energy_meV2": 200, "phonon_energy_below_which_half_of_lambda_lies_meV": 14, "highest_phonon_energy_meV": 50}, "structure": {"cell": {"a": 4.335, "c": 11.195}, "sites": [["Ca", "2a", 0, 0, 0], ["Al", "4d", 0, 0.5, 0.25], ["Al", "4e", 0, 0, 0.3862]], "relaxed_in": "r²SCAN", "starting_structure": "a calculated one from the Materials Project"}, "ground_state": {"method": "r²SCAN", "program": "dft", "energy_above_hull_meV_per_atom": 0, "magnetic_order": "none"}, "notes_on_the_results": {"notes": ["The anisotropic transition temperature is from equations that let the gap vary over the Fermi surface, and follow the density of states away from the Fermi level. At a quarter of that temperature, the middle 90% of the states at the Fermi level have gaps of 0.037 to 0.086 meV, a spread of 78% of their mean. With a transition under 1 K, that spread is unsure, and isn't among the values.", "With an eighth of the points on the mesh for the Fermi surface, λ comes out 1% lower, and the transition within 0.1 K. The full mesh's density of states is within 3% of the converged one. The phonons' own mesh wasn't refined. At q = (0.5, 0, 0.5) in the reciprocal axes of the cell that is given, where a distortion would double the primitive cell, the phonons are merely interpolated, so an instability there could be missed."]}, "run_times": {"this_property": ["r²SCAN single point, 2 runs (5 atoms): 4 s (100 k-points) and 5 s (864 k-points) on 4 vCPUs (AMD EPYC).", "r²SCAN relaxation (5 atoms, 400 k-points, 4 steps): 7 s on 4 vCPUs (AMD EPYC).", "r²SCAN DFPT electron–phonon coupling with its ground state, Boltzmann resistivity and Eliashberg equations (5 atoms, 432 k-points, 16-point q-mesh, 8,192-point fine k- and q-mesh): 29 min on 16 vCPUs (AMD EPYC).", "Together these used 7.7 vCPU-hours."]}}